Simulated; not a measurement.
{"formula": "WO3", "space_group": "P2_1/c", "property": "phonon spectrum", "method": {"name": "harmonic phonons by finite displacements in r²SCAN", "program": "The DFT code for the forces and phonopy 4.13 for the interpolation, with our own scripts for the force constants and sums", "known_error": "In our tests of r²SCAN on insulators without moments, the highest optical frequency at Γ, without any longitudinal shift, was typically 1.3% from the measured one (91 crystals) and the entropy at 298 K 1.2% (62), with nine in ten within about 6 and 4%, but one soft polar mode was 30% too low."}, "notes": ["The force constants are from frozen waves at 8 distinct wavevectors, on a superlattice that is at least 10 Å across.", "The LO–TO splitting is from Born charges and ε∞ found by perturbation theory with r²SCAN.", "The sums over the modes are given whether or not the crystal survives to each temperature, and leave out anharmonicity and thermal expansion.", "An instability between the calculated wavevectors could be missed, as could a weak one to a uniform strain.", "The Debye temperature is that of a Debye spectrum with the same mean frequency, and can lie far from the usual one, which rests on the sound waves.", "Wavevectors q are in the reciprocal axes of the conventional cell.", "The values leave out spin–orbit coupling.", "The remaining notes are on the crystal's structure and ground state.", "The gap in r²SCAN is typically 20 to 30% too narrow, by our tests."], "caution": "Some of these results are doubtful; see the notes after them.", "structure": {"cell": {"a": 5.285, "b": 5.193, "c": 7.741, "beta": 91.37}, "sites": [["W", "4e", 0.2458, 0.2351, 0.2139], ["O", "4e", 0.0394, 0.5371, 0.2827], ["O", "4e", 0.2482, 0.1848, 0.4941], ["O", "4e", 0.4688, 0.5314, 0.7173]], "relaxed_in": "r²SCAN", "starting_structure": "a calculated one from the Materials Project"}, "values": {"has_imaginary_modes": false, "highest_frequency_cm-1": 1072, "optical_frequencies_at_gamma_cm-1": [57, 61, 80, 88, 128, 144, 168, 177, 179, 185, 194, 201, 219, 241, 259, 260, 269, 270, 279, 299, 302, 317, 326, 346, 346, 370, 373, 374, 420, 427, 430, 462, 464, 614, 626, 648, 665, 719, 733, 797, 806, 867, 1022, 1038, 1072], "frequencies_at_zone_boundary_cm-1": {"q = (0, 0, 1/2)": [48, 48, 50, 50, 104, 104, 120, 120, 147, 147, 175, 175, 198, 198, 211, 211, 230, 230, 258, 258, 278, 278, 291, 291, 315, 315, 356, 356, 394, 394, 406, 406, 426, 426, 463, 463, 620, 620, 658, 658, 726, 726, 848, 848, 1009, 1009, 1055, 1055], "q = (1/2, 1/2, 0)": [55, 55, 75, 75, 86, 86, 108, 108, 183, 183, 206, 206, 219, 219, 241, 241, 289, 289, 302, 302, 318, 318, 333, 333, 339, 339, 353, 353, 368, 368, 407, 407, 430, 430, 438, 438, 610, 610, 629, 629, 799, 799, 844, 844, 993, 993, 1042, 1042], "q = (1/2, 1/2, 1/2)": [67, 67, 68, 68, 133, 133, 135, 135, 179, 179, 180, 180, 217, 217, 222, 222, 280, 280, 284, 284, 324, 324, 334, 334, 346, 346, 353, 353, 394, 394, 396, 396, 429, 429, 433, 433, 620, 620, 622, 622, 832, 832, 837, 837, 1019, 1019, 1020, 1020], "q = (1/2, 0, 0)": [78, 83, 120, 127, 138, 150, 155, 156, 159, 175, 179, 182, 193, 213, 243, 250, 251, 261, 273, 285, 286, 300, 318, 322, 339, 346, 350, 360, 401, 403, 404, 404, 428, 429, 431, 432, 691, 693, 710, 714, 803, 805, 814, 816, 995, 1006, 1041, 1047], "q = (0, 1/2, 0)": [81, 81, 108, 108, 127, 127, 148, 148, 164, 164, 189, 189, 190, 190, 237, 237, 254, 254, 271, 271, 292, 292, 322, 322, 340, 340, 358, 358, 398, 398, 417, 417, 429, 429, 438, 438, 675, 675, 688, 688, 782, 782, 835, 835, 998, 998, 1044, 1044], "q = (0, 1/2, 1/2)": [102, 102, 107, 107, 123, 123, 131, 131, 174, 174, 181, 181, 206, 206, 232, 232, 232, 232, 256, 256, 283, 283, 307, 307, 370, 370, 380, 380, 383, 383, 412, 412, 431, 431, 435, 435, 677, 677, 685, 685, 795, 795, 840, 840, 1022, 1022, 1024, 1024], "q = (1/2, 0, 1/2)": [109, 109, 112, 112, 128, 128, 155, 155, 168, 168, 185, 185, 204, 204, 229, 229, 256, 256, 266, 266, 279, 279, 307, 307, 370, 370, 376, 376, 388, 388, 407, 407, 420, 420, 436, 436, 702, 702, 704, 704, 816, 816, 817, 817, 1020, 1020, 1028, 1028]}, "dispersion_cm-1": {"(ζ, 0, 0)": {"ζ = 0": [0, 0, 0, 57, 61, 80, 88, 128, 144, 168, 179, 185, 194, 201, 219, 236, 259, 260, 269, 270, 278, 299, 302, 304, 317, 346, 346, 361, 370, 374, 415, 420, 427, 430, 462, 465, 614, 648, 665, 719, 733, 797, 806, 867, 955, 1022, 1038, 1072], "ζ = 1/4*": [42, 64, 73, 103, 107, 113, 118, 145, 164, 171, 178, 194, 207, 218, 222, 226, 260, 260, 268, 280, 286, 296, 313, 321, 340, 344, 348, 358, 365, 382, 416, 420, 423, 424, 452, 454, 663, 681, 694, 712, 731, 799, 806, 861, 969, 1025, 1028, 1066], "ζ = 1/2": [78, 83, 120, 127, 138, 150, 155, 156, 159, 175, 179, 182, 193, 213, 243, 250, 251, 261, 273, 285, 286, 300, 318, 322, 339, 346, 350, 360, 401, 403, 404, 404, 428, 429, 431, 432, 691, 693, 710, 714, 803, 805, 814, 816, 995, 1006, 1041, 1047]}, "(0, ζ, 0)": {"ζ = 0": [0, 0, 0, 57, 61, 80, 88, 132, 144, 168, 177, 179, 194, 201, 213, 235, 241, 259, 262, 270, 279, 296, 299, 317, 326, 327, 346, 365, 373, 374, 415, 420, 427, 430, 462, 464, 614, 626, 648, 719, 729, 797, 806, 867, 948, 1024, 1038, 1072], "ζ = 1/4*": [44, 54, 62, 88, 99, 113, 121, 140, 158, 164, 180, 191, 198, 206, 225, 240, 246, 249, 261, 281, 284, 300, 303, 329, 329, 339, 347, 368, 372, 383, 419, 419, 422, 430, 453, 456, 633, 645, 699, 713, 725, 795, 810, 862, 964, 1026, 1027, 1065], "ζ = 1/2": [81, 81, 108, 108, 127, 127, 148, 148, 164, 164, 189, 189, 190, 190, 237, 237, 254, 254, 271, 271, 292, 292, 322, 322, 340, 340, 358, 358, 398, 398, 417, 417, 429, 429, 438, 438, 675, 675, 688, 688, 782, 782, 835, 835, 998, 998, 1044, 1044]}, "(0, 0, ζ)": {"ζ = 0": [0, 0, 0, 57, 61, 80, 88, 128, 144, 168, 177, 179, 185, 194, 201, 219, 248, 259, 260, 269, 270, 289, 299, 302, 317, 326, 346, 347, 370, 374, 419, 420, 427, 430, 462, 465, 614, 626, 648, 665, 719, 733, 806, 867, 991, 1022, 1039, 1072], "ζ = 1/4*": [28, 28, 44, 61, 61, 101, 103, 127, 151, 157, 173, 184, 186, 196, 201, 218, 242, 250, 259, 261, 275, 282, 289, 299, 308, 329, 349, 361, 372, 385, 412, 421, 422, 430, 462, 465, 616, 624, 652, 663, 721, 731, 821, 863, 996, 1019, 1043, 1067], "ζ = 1/2": [48, 48, 50, 50, 104, 104, 120, 120, 147, 147, 175, 175, 198, 198, 211, 211, 230, 230, 258, 258, 278, 278, 291, 291, 315, 315, 356, 356, 394, 394, 406, 406, 426, 426, 463, 463, 620, 620, 658, 658, 726, 726, 848, 848, 1009, 1009, 1055, 1055]}}, "density_of_states": {"bin_width_cm-1": 100, "percent_of_modes": [7, 19, 19, 18, 12, 0, 7, 4, 5, 2, 7]}, "mean_frequency_cm-1": 405, "mean_frequency_by_element_cm-1": {"W": 204, "O": 472}, "debye_temperature_of_the_mean_frequency_K": 776, "widest_gap_cm-1": 144, "branch_groups": [{"branches": 36, "range_cm-1": [0, 466], "kinetic_energy_percent": {"O": 68, "W": 32}}, {"branches": 8, "range_cm-1": [610, 867], "kinetic_energy_percent": {"O": 95}}, {"branches": 4, "range_cm-1": [948, 1072], "kinetic_energy_percent": {"O": 97}}], "zero_point_energy_meV_per_atom": 75.3, "vibrational_free_energy_meV_per_atom": {"50 K": 75, "100 K": 74, "200 K": 65, "298 K": 49, "600 K": -34, "1000 K": -198}, "vibrational_entropy_J_per_K_mol_atoms": {"50 K": 1.2, "100 K": 4.6, "200 K": 12.3, "298 K": 18.8, "600 K": 33.1, "1000 K": 45.1}, "isochoric_heat_capacity_J_per_K_mol_atoms": {"50 K": 2.7, "100 K": 7.6, "200 K": 14.4, "298 K": 18.1, "600 K": 22.5, "1000 K": 24.0}, "isochoric_specific_heat_at_298_K_J_per_g_K": 0.312, "mean_on_site_force_constant_N_per_m": {"W": 741, "O": 281}, "rms_displacement_along_one_axis_at_298_K_Å": null, "rms_displacement_along_one_axis_at_0_K_Å": null, "rms_displacement_by_axis_at_298_K_Å": null}, "measured": ["Measured on WO3 (phase not stated): Debye temperature 380 K (1 to 55 K, calorimetric, heat capacity).", "Measured on WO3 (phase not stated): heat capacity 18.16 cal/(mol K) (297 K, mean value over a temperature interval).", "Measured on WO3 (α): heat capacity 18.2 J/(K·mol of atoms) (298 K).", "Measured on WO3 (monoclinic, P21/c): standard entropy 18.14 cal/(mol K), or 18.97 J/(K·mol of atoms) (298 K).", "Measured on WO3 (monoclinic, P21/c): standard entropy 18.14 cal/(mol K) (298 K)."], "ground_state": {"method": "r²SCAN", "program": "dft", "energy_above_hull_meV_per_atom": 0, "magnetic_order": "none"}, "notes_on_the_results": {"notes": ["No mode is imaginary at the wavevectors that were calculated. Between them the interpolation dips to 5i cm⁻¹ in a few modes, which is probably its own error.", "The optical frequencies at Γ are without the shift of the longitudinal modes, which takes none above the highest.", "The zone's boundary is listed only where a wave doubles the cell. The softest mode there has 85% of its kinetic energy on W and 15% on O.", "The displacements are unsettled and may be far off, and the sums at 50 to 200 K are less sure than the rest, since they rest on the longest waves, which the interpolation makes too soft.", "The dispersion's lines are in the reciprocal axes of the conventional cell, and run from Γ up to the wave that doubles the primitive cell. A point with * is interpolated, which is least sure for the lowest branches, and can make a real mode imaginary. At ζ = 0 the longitudinal modes have their shift for that direction. Here the interpolation may well make the lowest modes too soft."]}, "run_times": {"this_property": ["r²SCAN single point (16 atoms, 128 k-points): 10 s on 4 vCPUs (AMD EPYC).", "r²SCAN single point, 108 runs: from 8 s (16 atoms, 128 k-points) to 61 s (32 atoms, 64 k-points) on 16 vCPUs, summing to 43 min.", "r²SCAN DFPT permittivity and Born charges with their ground state (16 atoms, 72 k-points, 288-point k-mesh for the field's response in a reduced basis): 3.9 min on 16 vCPUs (AMD EPYC).", "phonopy, phonon spectrum and thermal properties from given force constants (16 atoms): 11 s on 4 vCPUs (Intel Xeon).", "phonopy, phonon density of states from given force constants (16 atoms): 3 s on 4 vCPUs (Intel Xeon).", "phonopy, phonon dispersion from given force constants (16 atoms): 1 s on 4 vCPUs (Intel Xeon).", "Together these used 13 vCPU-hours."]}}